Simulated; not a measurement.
{"step": "Al(iPr-amd)(C2H5)2* → Al(C2H5)2* + iPr-amd*", "abbreviations": {"iPr-amd": "N,N'-diisopropylacetamidinate, C8H17N2"}, "face": "NiAl(110)", "about": "Part of a network of reactions for the thermal atomic layer deposition of NiAl on itself. The slab was cut from the crystal at rev-vdW-DF2's lattice (a = 2.881 Å), and is 6.2 Å thick, with its lowest 50% of atoms held and Al and Ni outermost. In rev-vdW-DF2 it had the lowest surface energy of 8 endings of 5 low-index faces that aren't polar, each in its smallest cell, at chemical potentials midway between those of the film's equilibria with its two neighbouring solids. In rev-vdW-DF2's tests of this slab with Cl, CO and an adatom, a finer k-mesh than the energies' moved an energy of adsorption by up to 0.02 eV (1.2%), a wider cell (where the site was the same) by 0.01 eV (1.1%), and more held layers by 0.04 eV (2.9%), where the percentages are of those energies' mean size.", "method": "Plane-wave PAW DFT in our DFT code. rev-vdW-DF2 made the structures and vibrations, from starts that learned potentials proposed, and r²SCAN+rVV10, optB88-vdW and RPBE are single points on those structures. optB88-vdW is close kin to rev-vdW-DF2, so their agreement shows little, and RPBE has no dispersion, so it binds large fragments too weakly. A star marks what is adsorbed. Each fragment is alone in its cell on a clean face, where a film that grows is crowded and rough. Energies are electronic, with no zero-point energy unless they say so. The slab is Al56Ni56, with its lowest 56 atoms held, in a cell of 1.64 nm² by 27.5 Å, with a dipole correction. Its k-mesh is 2×2 shifted for structures and 3×3 for energies, which are extrapolated from a Gaussian smearing of 0.2 eV. Each energy had a search for lower electronic states. rev-vdW-DF2's also tested for a magnet, and the other methods have spin only where it found one. Wavenumbers are with the slab held still, so by the reduced mass the stretch of a bond to one of its atoms is too low, by up to about half where that atom is much the lighter. Reactants and products are each at their lowest found, and apart, from runs that aren't among those timed here. Free molecules and solids were relaxed in rev-vdW-DF2 too, in cells and meshes of their own, and each method has one cutoff for them and the slab. Atoms count as bonded within 1.22 times the sum of their covalent radii plus 0.1 Å, and hollows of different stacking aren't told apart.", "search": "The learned potential PET-MAD began 32 scans, and refined the lowest. Another learned potential climbed from 32 copies of the lowest tops. DFT tried 2 of the lowest paths, and a lower one may exist. Moves between sites and conformers are taken to be faster than the step. One calculator jumped between all these structures, which is the likely cause of any warning on its trajectory's energy.", "known_errors": ["Against 15 barriers of small molecules on Ru, Rh, Ir and NiAl, derived from measurements (three are those of functionals that match molecular beams, one of them RPBE), the mean absolute error was 0.41 eV (46% of the mean size) in rev-vdW-DF2, 0.50 (55%) in r²SCAN+rVV10, 0.35 (39%) in optB88-vdW and 0.16 (18%) in RPBE. On average rev-vdW-DF2 put the 7 from the gas 0.56 eV (77%) too low, the 5 splittings on the surface 0.29 eV (31%) too low and the 3 recombinations 0.28 eV (22%) too high. In rev-vdW-DF2, 29 differences between them of over 0.2 eV (0.87 on average) were 58% off, and 86% had the right sign. So rev-vdW-DF2 missed our pass mark (0.2 eV and 25%, with differences under 50% off and 85% right in sign). RPBE met it. Trends between faces are barely tested. No measured case had a halogen, a precursor or a large ligand, or was on Mo or a silicide.", "In all 26 whole reactions that were checked against tabulated enthalpies (of metal halides, carbonyls and RuO₄), all four methods put the way from the gaseous precursor to the film too far uphill, by a mean 1.6 to 1.9 eV a molecule (47% to 57% of the mean size). Their spread doesn't show this error, and how it's shared among the steps is unknown.", "A random 162 steps were searched again on PET-MAD alone, about three times as hard and from another seed. In rev-vdW-DF2 its top was over 0.1 eV lower (about 14% of a typical barrier) in 24, and that much higher in 11. Only 10 of the lower ones were converged saddles that lead to the products, and those were at most 0.5 eV lower.", "As a test of the program alone, VASP made r²SCAN+rVV10 single points on the same structures for 1099 steps of smaller fragments without spin. Its barriers differed from our DFT code's by a mean 0.004 eV (0.6% of their mean size), and by at most 0.03."], "outcome": "The top is a saddle that was converged on DFT's forces, with a negative curvature along its mode. DFT relaxations from its two sides gave the structures before and after it. Those could stop at 0.05 eV/Å, so either may be a shelf and no true minimum. It's the highest point of a path of several stages, not all of which DFT followed.", "top_above_the_reactants_eV": {"r²SCAN+rVV10": 1.03, "optB88-vdW": 1.21, "RPBE": 2.28}, "top_above_the_free_molecule_eV": {"r²SCAN+rVV10": 0.04, "optB88-vdW": 0.06, "RPBE": 2.7, "signs": "agree"}, "reaction_energy_eV": {"rev-vdW-DF2": -0.27, "r²SCAN+rVV10": -0.39, "optB88-vdW": -0.13, "RPBE": 0.41, "range": "0.80 eV, 267% of their mean size (0.26 eV without RPBE)", "signs": "differ, but only by RPBE's"}, "rates": {"about": "By transition-state theory, at kT/h over the highest in free energy of the top and the two sides, with no tunnelling, diffusion or count of equivalent paths. Where two fragments meet, a constant is per site, and is to be multiplied by both coverages. The adsorbate's atoms vibrate harmonically on a rigid slab, with imaginary modes and those under 50 cm⁻¹ raised to that, which understates the entropy of what is loosely bound.", "°C": [200, 300, 400], "forward": {"rev-vdW-DF2_zero_point_change_to_the_top_eV": 0.01, "rev-vdW-DF2_prefactor_over_the_top_at_300_°C_per_s": "1.2e+10", "log10_rate_constant_per_s": {"rev-vdW-DF2": [-1.7, 0.3, 1.7], "r²SCAN+rVV10": [-0.9, 0.9, 2.3], "optB88-vdW": [-2.8, -0.6, 1.0], "RPBE": [-14.2, -10.0, -7.1], "range": [13.3, 10.9, 9.4], "range_without_RPBE": [1.9, 1.5, 1.3]}}, "backward": {"rev-vdW-DF2_zero_point_change_to_the_top_eV": 0.04, "rev-vdW-DF2_prefactor_over_the_top_at_300_°C_per_s": "2.9e+10", "log10_rate_constant_per_s": {"rev-vdW-DF2": [-4.5, -2.0, -0.1], "r²SCAN+rVV10": [-5.0, -2.3, -0.5], "optB88-vdW": [-4.1, -1.6, 0.1], "RPBE": [-9.8, -6.3, -3.9], "range": [5.7, 4.7, 4.0], "range_without_RPBE": [0.9, 0.7, 0.6]}}, "from_the_gas": {"about": "Of an ideal gas that is trapped at every collision, and then either leaves or takes this step, on 15 sites a nm².", "collisions_per_site_and_s_at_10_Pa": [5400.0, 4900.0, 4500.0], "log10_chance_per_collision": {"rev-vdW-DF2": [-11.0, -10.6, -10.3], "r²SCAN+rVV10": [-9.7, -9.5, -9.3], "optB88-vdW": [-9.9, -9.7, -9.5], "RPBE": [-38.0, -32.9, -29.2], "range": [28.3, 23.4, 19.9], "range_without_RPBE": [1.3, 1.1, 1.0]}}}, "in_rev-vdW-DF2": {"apart": {"Al(iPr-amd)(C2H5)2*": "no bond to the slab", "Al(C2H5)2*": "Al to 2 Al and 2 Ni", "iPr-amd*": "N to 1 Al (×2)"}, "along_the_path": {"before": {"eV_against_the_top_on_the_structures_mesh": -0.03, "parting_Al1–N21_Å": 2.17, "bonded": "Al to 2 Al and 1 Ni; N to 1 Al; N to 1 Ni"}, "top": {"eV_against_the_top_on_the_structures_mesh": 0.0, "parting_Al1–N21_Å": 2.54, "bonded": "Al to 2 Al and 1 Ni; N to 1 Al; N to 1 Ni"}, "after": {"eV_against_the_top_on_the_structures_mesh": -0.49, "parting_Al1–N21_Å": 4.15, "bonded": "Al to 2 Al and 2 Ni; N to 1 Al; N to 1 Ni"}}, "at_the_top": {"bonds_to_the_slab_Å": {"Al1–Ni(s)": [2.41], "Al1–Al(s)": [2.96, 3.05], "N21–Al(s)": [2.02], "N32–Ni(s)": [2.1]}, "own_bonds_Å": {"Al1–C2": 2.02, "C2–C5": 1.52, "Al1–C9": 2.01, "C9–C12": 1.54, "C16–C20": 1.51, "C20–N21": 1.38, "N21–C22": 1.51, "C22–C24": 1.54, "C22–C28": 1.54, "C20–N32": 1.33, "N32–C33": 1.5, "C33–C35": 1.54, "C33–C39": 1.52}, "bader_charge_e": -0.26, "bader_charges_e": {"Al1": 2.04, "C2": -0.62, "C5": 0.03, "C9": -0.64, "C12": 0.01, "C16": 0.01, "C20": 0.95, "N21": -1.37, "C22": 0.3, "C24": 0.01, "C28": 0.02, "N32": -1.06, "C33": 0.32, "C35": 0.02, "C39": -0.0}, "work_function_eV": {"clean": 4.87, "with_it": 3.98}, "d_band_centre_of_the_bonded_atoms_when_clean_eV": -1.54, "largest_move_of_a_slab_atom_Å": 0.38, "wavenumbers_cm-1": "96i 40 50 65 69 79 93 99 108 117 119 130 142 144 144 167 177 191 202 216 224 230 243 244 262 271 280 302 311 317 365 398 433 440 454 489 492 528 556 576 585 632 666 759 797 852 873 879 888 904 910 923 928 936 954 973 980 984 1005 1010 1071 1080 1098 1111 1130 1138 1148 1156 1195 1207 1250 1262 1281 1307 1334 1342 1349 1353 1356 1361 1371 1385 1390 1393 1395 1404 1415 1419 1430 1436 1440 1441 1444 1445 1450 1451 1459 1464 1468 2856 2857 2863 2870 2875 2894 2899 2913 2917 2930 2934 2942 2948 2954 2960 2960 2983 2985 2986 3001 3012 3015 3018 3046 3054 3055 3088"}}, "notes": ["Whatever has over nine atoms other than H is in a wider cell than the rest. Each energy is taken against its own cell's clean slab.", "In RPBE the reactant lies above the free molecule at this structure, so that method's rates here mean little.", "No barrier was sought between the gas and its adsorbed state."], "run_times": ["a search for a fragment's poses with the learned potential PET-MAD (154 atoms): 1,363 s on 16 vCPUs (AMD EPYC).", "a search for a step's saddles with the learned potential PET-MAD (154 atoms): 4,567 s on 16 vCPUs (Intel Xeon).", "rev-vdW-DF2 search for a saddle and its ends in our DFT code, with the learned potential PET-MAD choosing the steps (154 atoms): 4,925 s on 16 vCPUs (Intel Xeon).", "rev-vdW-DF2 relaxation of a slab in our DFT code (112 atoms): 39 s on 16 vCPUs (AMD EPYC).", "rev-vdW-DF2 single point on a slab in our DFT code, with a search for lower electronic states, 3 runs (112 to 154 atoms): 33 to 1,274 s each on 16 vCPUs (AMD EPYC, Intel Xeon).", "r²SCAN+rVV10 single point on a slab in our DFT code, with a search for lower electronic states, 2 runs (112 to 154 atoms): 213 to 456 s each on 16 vCPUs (AMD EPYC, Intel Xeon).", "optB88-vdW single point on a slab in our DFT code, with a search for lower electronic states, 2 runs (112 to 154 atoms): 73 to 136 s each on 16 vCPUs (AMD EPYC, Intel Xeon).", "RPBE single point on a slab in our DFT code, with a search for lower electronic states, 2 runs (112 to 154 atoms): 48 to 365 s each on 16 vCPUs (AMD EPYC, Intel Xeon).", "searches for saddles and their ends with a learned potential, and not DFT (154 atoms): 26 s on one shared H100.", "rev-vdW-DF2 force constants of an adsorbate by finite differences in our DFT code, 7 runs (154 atoms): 1,062 to 4,165 s each on 16 vCPUs (AMD EPYC, Intel Xeon)."]}